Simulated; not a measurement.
{"formula": "Ba3SrF8", "space_group": "I4/mmm", "property": "band gap under pressure", "method": {"name": "r²SCAN, from cells of slightly less and more volume with the shape and atoms relaxed, at 0 K", "program": "dft", "known_error": "In our tests of r²SCAN on nine mostly stiff crystals without moments, the gap's dE/d ln V was on average 1.0 eV from the measured one and its dE/dP 7 meV per GPa, though a soft crystal's error per GPa can be many times that."}, "notes": ["The remaining notes are on the crystal's structure and ground state.", "The gap of a halide in r²SCAN is typically 25 to 35% too narrow, by our tests."], "structure": {"cell": {"a": 6.097, "c": 12.177}, "sites": [["Ba", "2a", 0, 0, 0], ["Ba", "4d", 0, 0.5, 0.25], ["Sr", "2b", 0, 0, 0.5], ["F", "16m", 0.2416, 0.2416, 0.3788]], "relaxed_in": "r²SCAN", "starting_structure": "a calculated one, made by putting other elements into a structure from the Materials Project or the Crystallography Open Database and relaxing it with the learned potential PET-OMat"}, "values": {"gap_slope_with_pressure_meV_per_GPa": 55.5, "gap_slope_with_log_volume_eV": -3.55, "least_direct_gap_slope_with_log_volume_eV": -4.31, "hydrostatic_bulk_modulus_GPa": 63.9}, "ground_state": {"method": "r²SCAN", "program": "dft", "energy_above_hull_meV_per_atom": 10, "band_gap_eV": 7.29, "magnetic_order": "none"}, "notes_on_the_results": {"notes": ["With 2% less and more volume (steps of 0.02 in ln V), and the shape and atoms relaxed, the pressure changes by +1.34 and −1.22 GPa, which is a bulk modulus of 63.9 GPa. Each 1% of volume changes a by 0.33% and c by 0.33%.", "The r²SCAN gap changes by +70 meV when squeezed and by −72 meV when stretched, so dE/d ln V is −3.55 eV and dE/dP is 55.5 meV per GPa.", "The least direct gap changes by +86 meV when squeezed and by −87 meV when stretched, so its dE/d ln V is −4.31 eV and its dE/dP is 67.4 meV per GPa."]}, "run_times": {"this_property": ["r²SCAN relaxation in a fixed cell, 5 runs (12 atoms, 200 k-points): from 6 s (1 step) to 11 s (3 steps) on 16 vCPUs (AMD EPYC), summing to 39 s.", "r²SCAN single point with band energies, 3 runs (12 atoms, bands at 32 k-points): from 11 s (75 k-points) to 14 s (36 k-points) on 4 vCPUs (AMD EPYC), summing to 37 s.", "Together these used 13 vCPU-minutes."]}}